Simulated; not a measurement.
{"formula": "In2AlCrO6", "space_group": "R3", "property": "magnetocrystalline anisotropy and orbital moments", "method": {"name": "r²SCAN with spin–orbit coupling, in the projected form, by second variation", "program": "dft", "known_error": "On insulators with first-row d³ or high-spin d⁵ ions in our tests, it missed the measured anisotropy by up to 0.35 meV per magnetic atom. On eight of those in the DFT code, second variation missed by up to 0.13 meV, which was half of that crystal's measured value, and gave the wrong sign for one with a tiny anisotropy. r²SCAN has no unique form for spins that can tilt. On 60 random magnets with small cells, in the DFT code but with older PAW data and coarser k-meshes, the spin–orbit part in its multicollinear form, which we trust less, differed from the projected form's by a median of 21%, and had the other sign for 6. In the projected form, second variation came within 10% of self-consistent runs for 56 of the 58 of those that had both."}, "notes": ["These values belong to the calculated collinear order, which may well not be the real one, and another order would have others.", "The anisotropy is for 0 K, and includes the dipolar energy. We haven't tested the orbital moments against measurements.", "The remaining notes are on the crystal's structure and ground state.", "In our tests on oxides, the gap in r²SCAN with a U missed measured ones by 0.5 eV on average, and was about as often too wide as too narrow.", "r²SCAN+U can choose the wrong magnetic order, or give one to a crystal that really has none."], "caution": "Some of these results are doubtful; see the notes after them.", "structure": {"cell": {"a": 5.201, "c": 13.564}, "sites": [["In", "3a", 0, 0, 0], ["In", "3a", 0, 0, 0.5], ["Al", "3a", 0, 0, 0.2175], ["Cr", "3a", 0, 0, 0.7161], ["O", "9b", 0.0572, 0.3388, 0.2875], ["O", "9b", 0.0652, 0.7106, 0.7908]], "relaxed_in": "r²SCAN+U (U = 1 eV on Cr)", "starting_structure": "a calculated one from the Alexandria database"}, "values": {"anisotropy_constant_MJ_per_m3": 0.015, "anisotropy_energy_meV_per_magnetic_atom": 0.01, "easy_axis": "c", "direction_is_clear_of_the_known_error": false, "spin_magnetisation_T": 0.33, "orbital_moments_μB": {"spins along c": {"Cr": -0.025}, "spins along a": {"Cr": -0.023}}}, "ground_state": {"method": "r²SCAN+U", "program": "dft", "energy_above_hull_meV_per_atom": 53, "magnetic_order": "ferromagnetic", "kind_of_order_is_decided_in_this_method": false}, "notes_on_the_results": {"notes": ["Spin–orbit coupling is added to the collinear state by second variation. In r²SCAN the spin moments within atomic spheres are Cr 2.42 μB. This calculation leaves out the U, so its moments and gap differ from the ground state's. Without spin–orbit coupling, and on a rough k-mesh, the gap is about 2.0 eV.", "The easy axis comes out as c. Spins at right angles to it, along a, cost 0.0102 meV per magnetic atom more, so K = 0.0155 MJ/m³. K is less than semilocal functionals usually miss by in an insulator, so which direction is easier isn't settled.", "In meV per magnetic atom, the energy along a less that along c is made of +0.0119 from spin–orbit coupling in second variation and −0.0017 from the dipolar fields between the atoms (without a sample's shape). Half the change in each element's spin–orbit energy is In +0.0006, Al +0.0000, Cr +0.0108, O +0.0006. That splits what two elements cause together equally between them, and would add up to the first part if second order were exact.", "Orbital moments are means over a site's atoms, projected on orthogonalised (Löwdin) atomic orbitals, in second variation, and positive where parallel to the atom's spin.", "The anisotropy field 2|K|/M would be 0.118 T and the hardness 0.42, but no field, magnetic hardness or energy product is given as a value, since K's sign isn't settled.", "The dipolar part is summed over the spin density of the run without spin–orbit coupling. It leaves out each atom's field on itself, taking an atom to be all the points that lie nearest to it. With touching spheres as the atoms, it would be −0.0007 meV per magnetic atom, in place of −0.0017.", "In its projected form, r²SCAN sees the spin density only along the direction that is being tested, so a tilt of the spins away from that direction has no exchange field.", "The finest k-mesh has 784 points, with a smearing of 0.05 eV. The directions are compared by their free energies at that smearing. The PAW data and the cutoff, of 594 eV, are the defaults of the DFT code.", "The remaining notes are on the crystal's structure and ground state.", "The magnetic order is undecided, since the lowest states are too close to rank with confidence.", "The gap depends on the order: in r²SCAN+U and on the same k-points, another state, with opposed spins and no net moment, has a gap that is 0.16 eV wider."]}, "run_times": {"this_property": ["r²SCAN single point (10 atoms, 98 k-points, spin-polarised): 12 s on 4 vCPUs (Intel Xeon).", "NumPy and SciPy, dipolar sum over the spin density: 5 s on 4 vCPUs (Intel Xeon).", "r²SCAN single point with force-theorem magnetic anisotropy, continued from the converged state, 2 runs (10 atoms, 98 k-points, spin-polarised): 20 s and 68 s (784-point k-mesh for the non-self-consistent bands) on 4 vCPUs (Intel Xeon).", "Together these used 7.0 vCPU-minutes."]}}